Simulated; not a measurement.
{"series": "Core levels after adsorption of TaCl5 on Ru(0001)", "what_changes": "how the surface is ended", "about": "These values are gathered from the members' own records, and the series may have further members that aren't given here. A pair of members is compared in the methods that have both. The methods disagree on it if two put it in opposite orders, each by more than any stated margin, and it's otherwise too close to tell if one is within that margin. Signs are counted likewise. A percentage is null where the mean size is within the margin. Agreement between methods doesn't show that they're right.", "quantities": [{"quantity": "Ta 4f7/2 binding energy from the Fermi level, in eV", "methods_and_checks": ["Plane-wave PAW DFT in VASP 6.6.1, as the difference of total energies with and without a core hole, corrected on a surface for the hole's periodic images. Each functional takes the same structure, which r²SCAN+rVV10 in our DFT code relaxed, mostly from a learned potential's proposal. Each element's binding energies are tied to one measured line, so the functionals' agreement on their size shows little, and it's their changes between members that test them. The runs have a frozen core, and on our test molecules r²SCAN's 2p shifts of Al, Si, P and S were on average 6 to 7% larger than all-electron PySCF's, by up to 0.6 eV, and some metals' were off by as large a share or more. A small shift whose initial- and final-state parts nearly cancel can be off by a larger one. A member with unlike atoms of an element gives the sort that its note names. Unless the quantity names an element, that atom can be of another element from one member to the next, as the one that binds comes first. Outside metals each face has its own zero, its vacuum level, so a change of binding energy between faces includes that of their potentials, and spectra wouldn't show it as it stands. Members can differ in their site and coverage, and their own records have the known errors."], "members": [{"member": "bare Ru(0001)", "note": "4f7/2 of Ta in TaCl5, bonded to 5 Cl, and to 3 Ru of the surface; its sort is unchecked against measurements", "r²SCAN": 24.08, "RPBE": 23.86, "PBEsol": 23.79}, {"member": "Ru(0001), with a quarter layer of O in hcp hollows (2×2)", "note": "4f7/2 of Ta in TaCl5, bonded to 5 Cl, and to O of the surface; its sort is unchecked against measurements", "r²SCAN": 24.78, "RPBE": 24.48, "PBEsol": 24.39}], "agreement": {"margin": 0.1, "all methods": {"on_each_member's_sign": {"agree": 2, "disagree": 0}, "on_each_pair's_order": {"agree": 1, "disagree": 0}}, "RPBE against r²SCAN": {"on_each_member's_sign": {"agree": 2, "disagree": 0}, "on_each_pair's_order": {"agree": 1, "disagree": 0}, "mean_difference": -0.26, "mean_absolute_difference_as_percent_of_the_mean_size": 1.1, "mean_absolute_difference_in_changes_between_members_as_percent_of_their_mean_size": 11.4}, "PBEsol against r²SCAN": {"on_each_member's_sign": {"agree": 2, "disagree": 0}, "on_each_pair's_order": {"agree": 1, "disagree": 0}, "mean_difference": -0.34, "mean_absolute_difference_as_percent_of_the_mean_size": 1.4, "mean_absolute_difference_in_changes_between_members_as_percent_of_their_mean_size": 14.3}}}, {"quantity": "shift from free TaCl5's Ta bonded to 5 Cl, in eV", "methods_and_checks": ["Plane-wave PAW DFT in VASP 6.6.1, as the difference of total energies with and without a core hole, corrected on a surface for the hole's periodic images. Each functional takes the same structure, which r²SCAN+rVV10 in our DFT code relaxed, mostly from a learned potential's proposal. Each element's binding energies are tied to one measured line, so the functionals' agreement on their size shows little, and it's their changes between members that test them. The runs have a frozen core, and on our test molecules r²SCAN's 2p shifts of Al, Si, P and S were on average 6 to 7% larger than all-electron PySCF's, by up to 0.6 eV, and some metals' were off by as large a share or more. A small shift whose initial- and final-state parts nearly cancel can be off by a larger one. A member with unlike atoms of an element gives the sort that its note names. Unless the quantity names an element, that atom can be of another element from one member to the next, as the one that binds comes first. Outside metals each face has its own zero, its vacuum level, so a change of binding energy between faces includes that of their potentials, and spectra wouldn't show it as it stands. Members can differ in their site and coverage, and their own records have the known errors."], "members": [{"member": "bare Ru(0001)", "note": "4f7/2 of Ta in TaCl5, bonded to 5 Cl, and to 3 Ru of the surface; counted from free TaCl5's Ta bonded to 5 Cl; its sort is unchecked against measurements", "r²SCAN": -4.72, "RPBE": -4.58, "PBEsol": -4.28}, {"member": "Ru(0001), with a quarter layer of O in hcp hollows (2×2)", "note": "4f7/2 of Ta in TaCl5, bonded to 5 Cl, and to O of the surface; counted from free TaCl5's Ta bonded to 5 Cl; its sort is unchecked against measurements", "r²SCAN": -3.85, "RPBE": -3.8, "PBEsol": -3.56}], "agreement": {"margin": 0.1, "all methods": {"on_each_member's_sign": {"agree": 2, "disagree": 0}, "on_each_pair's_order": {"agree": 1, "disagree": 0}}, "RPBE against r²SCAN": {"on_each_member's_sign": {"agree": 2, "disagree": 0}, "on_each_pair's_order": {"agree": 1, "disagree": 0}, "mean_difference": 0.095, "mean_absolute_difference_as_percent_of_the_mean_size": 2.2, "mean_absolute_difference_in_changes_between_members_as_percent_of_their_mean_size": 10.3}, "PBEsol against r²SCAN": {"on_each_member's_sign": {"agree": 2, "disagree": 0}, "on_each_pair's_order": {"agree": 1, "disagree": 0}, "mean_difference": 0.365, "mean_absolute_difference_as_percent_of_the_mean_size": 8.5, "mean_absolute_difference_in_changes_between_members_as_percent_of_their_mean_size": 17.2}}}, {"quantity": "Cl 2p3/2 binding energy from the Fermi level, in eV", "methods_and_checks": ["Plane-wave PAW DFT in VASP 6.6.1, as the difference of total energies with and without a core hole, corrected on a surface for the hole's periodic images. Each functional takes the same structure, which r²SCAN+rVV10 in our DFT code relaxed, mostly from a learned potential's proposal. Each element's binding energies are tied to one measured line, so the functionals' agreement on their size shows little, and it's their changes between members that test them. The runs have a frozen core, and on our test molecules r²SCAN's 2p shifts of Al, Si, P and S were on average 6 to 7% larger than all-electron PySCF's, by up to 0.6 eV, and some metals' were off by as large a share or more. A small shift whose initial- and final-state parts nearly cancel can be off by a larger one. A member with unlike atoms of an element gives the sort that its note names. Unless the quantity names an element, that atom can be of another element from one member to the next, as the one that binds comes first. Outside metals each face has its own zero, its vacuum level, so a change of binding energy between faces includes that of their potentials, and spectra wouldn't show it as it stands. Members can differ in their site and coverage, and their own records have the known errors."], "members": [{"member": "bare Ru(0001)", "note": "2p3/2 of Cl in TaCl5, bonded to Ta, and to 2 Ru of the surface; its sort is unchecked against measurements", "r²SCAN": 198.94, "RPBE": 199.0, "PBEsol": 199.04}, {"member": "Ru(0001), with a quarter layer of O in hcp hollows (2×2)", "note": "2p3/2 of Cl in TaCl5, bonded to Ta, and to 2 Ru of the surface; its sort is unchecked against measurements", "r²SCAN": 198.82, "RPBE": 198.89, "PBEsol": 198.95}], "agreement": {"margin": 0.1, "all methods": {"on_each_member's_sign": {"agree": 2, "disagree": 0}, "on_each_pair's_order": {"agree": 0, "disagree": 0, "too_close_to_tell": 1}}, "RPBE against r²SCAN": {"on_each_member's_sign": {"agree": 2, "disagree": 0}, "on_each_pair's_order": {"agree": 1, "disagree": 0}, "mean_difference": 0.065, "mean_absolute_difference_as_percent_of_the_mean_size": 0.0, "mean_absolute_difference_in_changes_between_members_as_percent_of_their_mean_size": 8.3}, "PBEsol against r²SCAN": {"on_each_member's_sign": {"agree": 2, "disagree": 0}, "on_each_pair's_order": {"agree": 0, "disagree": 0, "too_close_to_tell": 1}, "mean_difference": 0.115, "mean_absolute_difference_as_percent_of_the_mean_size": 0.1, "mean_absolute_difference_in_changes_between_members_as_percent_of_their_mean_size": 25.0}}}, {"quantity": "shift from free TaCl5's Cl bonded to Ta, in eV", "methods_and_checks": ["Plane-wave PAW DFT in VASP 6.6.1, as the difference of total energies with and without a core hole, corrected on a surface for the hole's periodic images. Each functional takes the same structure, which r²SCAN+rVV10 in our DFT code relaxed, mostly from a learned potential's proposal. Each element's binding energies are tied to one measured line, so the functionals' agreement on their size shows little, and it's their changes between members that test them. The runs have a frozen core, and on our test molecules r²SCAN's 2p shifts of Al, Si, P and S were on average 6 to 7% larger than all-electron PySCF's, by up to 0.6 eV, and some metals' were off by as large a share or more. A small shift whose initial- and final-state parts nearly cancel can be off by a larger one. A member with unlike atoms of an element gives the sort that its note names. Unless the quantity names an element, that atom can be of another element from one member to the next, as the one that binds comes first. Outside metals each face has its own zero, its vacuum level, so a change of binding energy between faces includes that of their potentials, and spectra wouldn't show it as it stands. Members can differ in their site and coverage, and their own records have the known errors."], "members": [{"member": "bare Ru(0001)", "note": "2p3/2 of Cl in TaCl5, bonded to Ta, and to 2 Ru of the surface; counted from free TaCl5's Cl bonded to Ta (the mean of 5 such atoms, at 205.97 eV in r²SCAN, which lie from 205.54 to 206.26); its sort is unchecked against measurements", "r²SCAN": -1.98, "RPBE": -2.0, "PBEsol": -1.75}, {"member": "Ru(0001), with a quarter layer of O in hcp hollows (2×2)", "note": "2p3/2 of Cl in TaCl5, bonded to Ta, and to 2 Ru of the surface; counted from free TaCl5's Cl bonded to Ta (the mean of 5 such atoms, at 205.97 eV in r²SCAN, which lie from 205.54 to 206.26); its sort is unchecked against measurements", "r²SCAN": -1.93, "RPBE": -1.95, "PBEsol": -1.71}], "agreement": {"margin": 0.1, "all methods": {"on_each_member's_sign": {"agree": 2, "disagree": 0}, "on_each_pair's_order": {"agree": 0, "disagree": 0, "too_close_to_tell": 1}}, "RPBE against r²SCAN": {"on_each_member's_sign": {"agree": 2, "disagree": 0}, "on_each_pair's_order": {"agree": 0, "disagree": 0, "too_close_to_tell": 1}, "mean_difference": -0.02, "mean_absolute_difference_as_percent_of_the_mean_size": 1.0, "mean_absolute_difference_in_changes_between_members_as_percent_of_their_mean_size": null}, "PBEsol against r²SCAN": {"on_each_member's_sign": {"agree": 2, "disagree": 0}, "on_each_pair's_order": {"agree": 0, "disagree": 0, "too_close_to_tell": 1}, "mean_difference": 0.225, "mean_absolute_difference_as_percent_of_the_mean_size": 11.5, "mean_absolute_difference_in_changes_between_members_as_percent_of_their_mean_size": null}}}, {"quantity": "shift from the substrate's own line, of a surface atom that the species has changed, in eV", "methods_and_checks": ["Plane-wave PAW DFT in VASP 6.6.1, as the difference of total energies with and without a core hole, corrected on a surface for the hole's periodic images. Each functional takes the same structure, which r²SCAN+rVV10 in our DFT code relaxed, mostly from a learned potential's proposal. Each element's binding energies are tied to one measured line, so the functionals' agreement on their size shows little, and it's their changes between members that test them. The runs have a frozen core, and on our test molecules r²SCAN's 2p shifts of Al, Si, P and S were on average 6 to 7% larger than all-electron PySCF's, by up to 0.6 eV, and some metals' were off by as large a share or more. A small shift whose initial- and final-state parts nearly cancel can be off by a larger one. A member with unlike atoms of an element gives the sort that its note names. Unless the quantity names an element, that atom can be of another element from one member to the next, as the one that binds comes first. Outside metals each face has its own zero, its vacuum level, so a change of binding energy between faces includes that of their potentials, and spectra wouldn't show it as it stands. Members can differ in their site and coverage, and their own records have the known errors."], "members": [{"member": "bare Ru(0001)", "note": "3d5/2 of surface Ru bonded to 9 Ru, and to Cl and Ta of the species; its sort is unchecked against measurements", "r²SCAN": -0.24, "RPBE": -0.23, "PBEsol": -0.2}, {"member": "Ru(0001), with a quarter layer of O in hcp hollows (2×2)", "note": "3d5/2 of surface Ru bonded to O and 9 Ru, and to Cl of the species; its sort is unchecked against measurements", "r²SCAN": 0.14, "RPBE": 0.13, "PBEsol": 0.14}], "agreement": {"margin": 0.1, "all methods": {"on_each_member's_sign": {"agree": 2, "disagree": 0}, "on_each_pair's_order": {"agree": 1, "disagree": 0}}, "RPBE against r²SCAN": {"on_each_member's_sign": {"agree": 2, "disagree": 0}, "on_each_pair's_order": {"agree": 1, "disagree": 0}, "mean_difference": 0.0, "mean_absolute_difference_as_percent_of_the_mean_size": 5.3, "mean_absolute_difference_in_changes_between_members_as_percent_of_their_mean_size": 5.3}, "PBEsol against r²SCAN": {"on_each_member's_sign": {"agree": 2, "disagree": 0}, "on_each_pair's_order": {"agree": 1, "disagree": 0}, "mean_difference": 0.02, "mean_absolute_difference_as_percent_of_the_mean_size": 10.5, "mean_absolute_difference_in_changes_between_members_as_percent_of_their_mean_size": 10.5}}}]}